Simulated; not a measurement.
{"property": "migration barrier, by several methods", "host": "Si3N4", "host_structure": "β-phase", "defect": "interstitial S", "charge": 0, "unpaired_electrons": 0, "definition": "The highest point of the lowest path that was found on which the guest can travel without end in at least one direction, counted from the defect's lowest form (a form is a relaxed local minimum), at a fixed charge and spin. As for diffusion in equilibrium, the path needn't pass through that form, though a guest that starts there has to get out of it first. The guest may take a host atom's site while that atom stays beside it (within 3.3 Å for the lowest form, unless the path has a lower one, and about 4.3 Å on the way, or 0.3 Å more in the larger cell). It leaves out the energy to form the defect, and any trapping at others. That path is r²SCAN's, for travel along [0 0 1]. A rough first look in r²SCAN tried the charges +2, 0 and −2. This one was taken as the lowest of those over part of the gap. It needn't be the stable one at a given Fermi level.", "in_every_method": "The structures are r²SCAN's, in fixed supercells on the host's r²SCAN lattice, and the other methods' values are at those. A method shares the doubts of those that it builds on. There is no zero-point, thermal or spin–orbit term, and the two functionals have no added dispersion term. The values are for supercells with no spin polarisation, and a state with opposite moments on two parts of the defect can be lower.", "check_against_measurements": "Only the two functionals were set against measurements of anything like this defect. The search can miss a lower form or path, which no later method would mend, and a measured barrier can include trapping or be along a harder direction.", "methods": [{"method": "r²SCAN", "program": "dft", "how": "Plane-wave PAW DFT, on the host's r²SCAN lattice, with the supercell fixed and all atoms free. Forms were relaxed from many starts and joined by climbing-image elastic bands, in r²SCAN at 420 eV, in 126 sites with one mean-value k-point. The search then went on from its low forms and hops in 280 sites with the Γ point. In all it took 75 relaxations and 49 bands in r²SCAN. r²SCAN's barrier is from single points on the deciding structures, at 520 eV with one mean-value k-point. Those runs were made earlier, and aren't among the times below.", "known_error": "It missed 10 loosely measured barriers of interstitials, most in nitrides, by 0.43 eV on average (at worst 1.15 too low).", "barrier_eV": 0.77}, {"method": "HSE06", "program": "dft", "how": "r²SCAN's value, plus the change from r²SCAN to HSE06 in self-consistent single points, in 126 sites at 520 eV with one mean-value k-point.", "known_error": "With its own structures it did about as well as r²SCAN on those.", "barrier_eV": 0.83}, {"method": "RPA+ on r²SCAN's orbitals", "program": "dft", "how": "r²SCAN's value, plus the change from r²SCAN to exact exchange with random-phase correlation and a local short-range correction, evaluated once on r²SCAN's orbitals. That is for the whole cell of 126 sites at 500 eV, without the cores' correlation, at the one k-point (½, ½, 0).", "known_error": "It wasn't checked on this sort of defect, and was no nearer than r²SCAN to other guests' measured barriers. Another k-point moved its change by up to 0.24 eV in a test with a small gap, and by 0.03 or less in four others.", "barrier_eV": 0.69, "each_run_with_its_scf": ["22.4 minutes on 32 vCPUs, with 25 GiB", "31.7 minutes on 32 vCPUs, with 25 GiB"]}, {"method": "RPA+ on HSE06's orbitals", "program": "dft", "how": "HSE06's value, plus the change from HSE06 to exact exchange with random-phase correlation and a local short-range correction, evaluated once on HSE06's orbitals. That is for the whole cell of 126 sites at 500 eV, without the cores' correlation, at the one k-point (½, ½, 0).", "known_error": "It wasn't checked on this sort of defect, and was no nearer than r²SCAN to other guests' measured barriers. Other k-points moved its change by up to 0.05 eV in five hops in Si and Ge.", "barrier_eV": 0.7, "each_run_with_its_scf": ["34.4 minutes on 32 vCPUs, with 32 GiB", "27.6 minutes on 32 vCPUs, with 32 GiB"]}, {"method": "CCSD(T) embedded in RPA+", "program": "dft", "how": "The value in RPA+ on HSE06's orbitals, plus the change when coupled cluster with singles, doubles and perturbative triples replaces it for 62 electrons on and around 1 S, 7 N and 7 Si, in the same cell and at the same k-point. It keeps about 8 to 11 virtual natural orbitals for each occupied one, with an MP2 correction for more. The rest of the crystal stays in RPA+.", "known_error": "It wasn't checked on this sort of defect, and was no nearer than r²SCAN to other guests' measured barriers. A larger region or more virtual orbitals moved it by up to 0.03 eV in five simple closed-shell hops.", "barrier_eV": 0.76, "each_run_with_its_scf_and_rpa": ["77.4 minutes on 32 vCPUs, with 40 GiB", "66.5 minutes on 32 vCPUs, with 40 GiB"]}], "warnings_in_those_runs": {"correlation_precision": "With these settings, the correlated method runs partly below double precision."}, "structures": {"about": "r²SCAN's places in the smaller cell, in Å, of the atoms near the change, at the minimum and then at the saddle, where like atoms are paired by nearness. The saddle needn't lie beside the minimum, so the arrows needn't show a single hop, and an atom's periodic image may be nearer to the guest than the place that is shown. A star marks CCSD(T)'s region.", "unit_cell_ang": [[7.605, 0.0, 0.0], [-3.803, 6.587, 0.0], [0.0, 0.0, 2.906]], "supercell_ang": [[0.0, 0.0, 8.717], [0.0, 13.173, 0.0], [-11.408, -6.587, 0.0]], "atoms": ["S* 0.00 0.00 0.00 → -0.37 0.19 0.73", "N* 1.86 -0.04 0.00 → 1.84 0.00 0.07", "N* -2.77 0.38 1.44 → -2.59 0.37 1.38", "Si* -0.14 -2.41 0.00 → -0.18 -2.52 0.03", "Si* 1.83 1.82 0.00 → 1.83 1.79 0.03", "N* -1.84 -1.92 0.00 → -1.86 -2.01 -0.03", "N* 0.76 -2.17 -1.51 → 0.62 -2.01 -1.43", "N* -1.45 2.46 0.00 → -1.50 2.57 -0.04", "N* 0.76 -2.17 1.51 → 0.75 -2.20 1.49", "Si* 2.05 -1.04 -1.52 → 1.99 -0.97 -1.43", "Si* 2.05 -1.04 1.52 → 2.02 -1.01 1.52", "N* 1.04 2.27 1.46 → 1.11 2.38 1.48", "Si* -2.81 1.35 0.00 → -2.77 1.38 -0.07", "Si* -0.60 2.89 1.45 → -0.57 2.89 1.42", "Si* -2.60 -1.36 1.45 → -2.57 -1.42 1.42", "N 1.04 2.27 -1.47 → 0.99 2.20 -1.44", "N -2.77 0.38 -1.44 → -2.75 0.38 -1.48", "N -1.38 2.35 2.90 → -1.37 2.38 2.89", "N 2.00 -0.01 2.91 → 2.01 -0.01 2.93", "N -1.73 -1.79 2.90 → -1.74 -1.83 2.89", "Si -2.60 -1.36 -1.45 → -2.60 -1.37 -1.46", "Si -0.60 2.89 -1.45 → -0.60 2.92 -1.47"]}, "run_times": ["r²SCAN single point, in the DFT code, 2 runs (127 atoms): 11 s each on 16 vCPUs (AMD EPYC).", "HSE06 single point, in the DFT code, 2 runs (127 atoms): 48 to 54 s each on 16 vCPUs (AMD EPYC).", "RPA+ single point on r²SCAN's orbitals, in the DFT code, 2 runs (127 atoms): 1,348 to 1,905 s each on 32 vCPUs (AMD EPYC).", "RPA+ single point on HSE06's orbitals, in the DFT code, 2 runs (127 atoms): 1,660 to 2,067 s each on 32 vCPUs (AMD EPYC).", "CCSD(T) within RPA+ single point on HSE06's orbitals, in the DFT code, 2 runs (127 atoms): 3,991 to 4,647 s each on 32 vCPUs (AMD EPYC)."]}